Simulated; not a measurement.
{"formula": "CaSnSiO5", "space_group": "C2/c", "property": "relaxed structure and ground state", "method": {"name": "r²SCAN+rVV10", "program": "dft", "spin_orbit_shift_from": {"band gap": "r²SCAN+rVV10+SOC", "formation energy": "r²SCAN+rVV10+SOC"}, "in_general": "The crystal is relaxed with density functional theory in a plane-wave PAW code, using r²SCAN+rVV10, with spin. That is r²SCAN, a meta-GGA functional, with the nonlocal rVV10 term for dispersion forces. DFT starts from a learned potential's guess (PET-MAD or PET-OMat) where that lies near the starting structure, and from the starting structure too where the guess goes far. A few collinear magnetic orders are tried wherever a moment survives, and the relaxation keeps the starting symmetry unless such an order lowers it. All this is at 0 K, for perfectly ordered crystals, without zero-point energy, spin–orbit coupling or a Hubbard U."}, "values": {"volume_Å3_per_atom": 12.12, "density_g_per_cm3": 4.57, "formation_energy_eV_per_atom": -2.814, "cohesive_energy_eV_per_atom": 5.91, "band_gap_eV": 4.29, "least_direct_gap_eV": 4.35, "formation_energy_with_spin_orbit_eV_per_atom": -2.811, "band_gap_with_spin_orbit_eV": 4.29, "magnetic_order": "none"}, "structure": {"cell": {"a": 6.657, "b": 8.893, "c": 7.134, "beta": 113.31}, "sites": [["Ca", "4e", 0, 0.3379, 0.25], ["Sn", "4a", 0, 0, 0], ["Si", "4e", 0, 0.6816, 0.25], ["O", "4e", 0, 0.0886, 0.25], ["O", "8f", 0.1112, 0.2127, 0.6286], ["O", "8f", 0.1745, 0.4327, 0.9147]], "relaxed_in": "r²SCAN+rVV10", "starting_structure": "a measured one from the Crystallography Open Database", "before_relaxation": {"space_group": "C2/c", "cell": {"a": 6.668, "b": 8.89, "c": 7.152, "beta": 113.36}, "sites": [["Ca", "4e", 0, 0.3372, 0.25], ["Sn", "4a", 0, 0, 0], ["Si", "4e", 0, 0.6815, 0.25], ["O", "4e", 0, 0.087, 0.25], ["O", "8f", 0.112, 0.2116, 0.63], ["O", "8f", 0.176, 0.4321, 0.9147]]}}, "measured": ["Measured at an unlisted temperature: a = 6.668 Å, b = 8.890 Å, c = 7.152 Å and β = 113.36° (Rath et al., American Mineralogist 88, 293, 2003; COD 9002892). The relaxed volume is 0.3% smaller. In the measured cell, the relaxed fractional coordinates put every atom within 0.02 Å of its measured place."], "notes_on_the_results": {"notes": ["Relaxed CaSnSiO₅: space group C2/c, 16 atoms in the primitive cell, 12.12 Å³ per atom, 4.57 g/cm³", "Neighbours: Ca has 9 O (5 at 2.22 to 2.42, 2 at 2.74 and 2 at 3.16 Å) and 1 Si at 3.06 Å [2 more O at 3.73 Å]. Sn has 6 O (2 at 1.95, 2 at 2.09 and 2 at 2.10 Å) [SnO₆ octahedron, angles 85 to 95°]. Si has 4 O at 1.64 Å [SiO₄ tetrahedron, angles 103 to 113°]. O1 has 2 Sn at 1.95 Å (132° apart) and 1 Ca at 2.22 Å. O2 has 1 Si at 1.64 Å, 1 Sn at 2.10 Å (Si–O–Sn 126°) and 2 Ca at 2.42 and 2.74 Å. O3 has 1 Si at 1.64 Å, 1 Sn at 2.09 Å (Si–O–Sn 138°) and 2 Ca at 2.41 and 3.16 Å. The shortest Sn–Si distance is 3.35 Å, Ca–Sn 3.41 Å, Sn–Sn 3.57 Å and Si–Si 3.99 Å.", "Formation energy: −2.814 eV per atom, from fcc Ca (space group Fm-3m), grey Sn (space group Fd-3m), Si (space group Fd-3m) and O₂ molecules.", "Magnetism: no moments survive from a start with parallel spins.", "Band gap (r²SCAN+rVV10): 4.29 eV, indirect, from the zone-boundary point k = (0.5, 0.5, 0) to Γ. The least direct gap is 4.35 eV, at Γ. Here k is in the reciprocal axes of the conventional cell.", "Band gap in r²SCAN+rVV10, with spin–orbit coupling: 4.29 eV, against 4.29 eV without it. With it the least direct gap is 4.35 eV.", "In r²SCAN+rVV10 the coupling raises the formation energy by 0.003 eV per atom, to −2.811."]}, "run_times": {"this_calculation": ["r²SCAN+rVV10 single point, 2 runs (16 atoms): 5 s (36 k-points) and 10 s (48 k-points, spin-polarised) on 4 vCPUs (AMD EPYC).", "r²SCAN+rVV10 single point (16 atoms, 245 k-points): 10 s on 16 vCPUs (Intel Xeon).", "r²SCAN+rVV10 relaxation (16 atoms, 48 k-points, 6 steps): 6 s on 16 vCPUs (AMD EPYC).", "r²SCAN+rVV10 single point with band energies (16 atoms, 48 k-points, bands at 105 k-points): 8 s on 16 vCPUs (Intel Xeon).", "r²SCAN+rVV10 single point with band energies (16 atoms, 48 k-points, bands at 27 k-points): 8 s on 4 vCPUs (AMD EPYC).", "r²SCAN+rVV10+SOC single point with band energies (16 atoms, 36 k-points, bands at 12 k-points): 13 s on 16 vCPUs (Intel Xeon).", "Together these used 11 vCPU-minutes."]}}